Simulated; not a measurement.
{"material": "Nb₃Sn on α-Ga₂O₃(11-20)", "family": "contacts to zinc oxide and gallium oxide", "design": {"semiconductor": "alpha-Ga2O3", "face": "(11-20)", "contact": "Nb3Sn"}, "name": "Nb₃Sn on α-Ga₂O₃(11-20)", "semiconductor": "alpha-Ga2O3", "semiconductor_face": "(11-20)", "contact": "Nb3Sn", "contact_structure": "relaxed from COD 1523423", "contact_space_group": "Pm-3n", "spin": "none, so any magnetic order is left out", "terminating_element": null, "segregated_element": null, "method": "Periodic cells of alternating semiconductor and contact, each with two interfaces and its own orientation of the contact, which takes the strain. The learned potential PET-MAD chose each cell's endings and arrangement. Our DFT code then relaxed all but the semiconductor's middle in r²SCAN (PAW, 480 eV). A barrier joins r²SCAN's Fermi level to the bulk's HSE06 band edges through the electrostatic potential in that middle, with spin–orbit coupling in the valence edge. It and the interface energy are means of the cell's two interfaces. The interface energy is against the bulk semiconductor and the strained contact, whose strain energy is the learned potential's, at the chemical potentials given, which are in the middle of any range that is left free, and against the pure element for any added atoms. That with no reservoir has each cell at the potentials that favour it least, of those that the two crystals allow. A relaxation has settled once its forces are under 0.12 eV/Å and the next step promises under 0.03 eV, or once they are under 0.35 eV/Å and two steps have gained under 0.03 eV.", "check_against_measurements": {"summary": "This method failed its comparison with measurements on such contacts. Against published electron barriers of 28 contacts on ZnO and β-Ga₂O₃, it was 0.57 eV off (root mean square), and 0.28 eV too low on average. The difference between two contacts was 0.75 eV off, which is worse than the 0.25 eV of predicting none, as it makes barriers vary with the metal far more than measured ones do. Compounds and interface energies are unchecked. That comparison came before the search was made to favour stoichiometric faces, and a rerun of most of its cases was still worse than predicting none. The calculated gaps of ZnO and β-Ga₂O₃ are only 2.50 and 4.19 eV, against a measured 3.35 (as quoted in Allen's thesis, University of Canterbury, 2008) and 4.88 (as quoted by Mock et al., Physical Review B 96, 245205, 2017), so hole barriers are probably too low. So these values are this method's, and aren't known to be a real contact's.", "properties": {}}, "notes": ["every interface is clean and at 0 K; the search lets the outer 3 to 4 Å of each crystal mix, which for a reactive metal can take up most or all of the contact, as that may be only 11 Å thick", "the search is short and can miss the lowest arrangement, and the barriers have no image lowering or band bending", "the k-mesh is shifted to leave out the zone's centre, so states at a band's very edge aren't sampled; a negative barrier means that the Fermi level lies in the band, and its size is rough", "VASP supplied the band edges' small steps from the k-mesh to the true extrema, and the spin–orbit shift", "in choosing the cells, any more or less O than a stoichiometric face has was priced at whichever end of the semiconductor's range of chemical potentials favours it least"], "caution": "Some of these results are doubtful; see the notes after them.", "electron_barrier_eV": 0.35, "hole_barrier_eV": 4.27, "hse06_band_gap_eV": 4.62, "interface_energy_J_per_m2": -2.06, "interface_energy_with_no_reservoir_J_per_m2": 0.16, "values_are": "means over the cells", "cells_without_a_result": 0, "barrier_standard_error_eV": 0.27, "barrier_standard_error_is": "from the 0.27 eV by which such a contact's cells usually scatter", "chemical_potentials_against_the_elements_eV": {"Ga": -2.59, "O": -1.72, "Nb": -0.17, "Sn": -0.51}, "cells": [{"contact_face": "(110)", "contact_strains_percent": [3.5, -6.0], "area_angstrom2": 38.7, "formula": "Ga32Nb20O54Sn6", "electron_barrier_eV": 0.35, "hole_barrier_eV": 4.27, "interface_energy_J_per_m2": -2.06, "k_mesh": [6, 4, 1], "largest_force_eV_per_angstrom": 0.146, "relaxation_settled": true, "thickest_mixed_layer_angstrom": 0.0, "contact_atoms": 26, "contact_atoms_over_3.6_angstrom_from_the_semiconductors": 14, "structure_from_the_learned_potential": {"lattice_angstrom": [[5.325, 0.0, 0.0], [0.659, 7.264, 0.0], [-0.349, -3.634, 33.514]], "species": ["Nb", "Nb", "Sn", "Sn", "Nb", "Nb", "Nb", "Nb", "O", "O", "O", "O", "O", "O", "Ga", "Ga", "Ga", "Ga", "O", "O", "O", "O", "O", "O", "Ga", "Ga", "Ga", "Ga", "O", "O", "O", "O", "O", "O", "Ga", "Ga", "Ga", "Ga", "O", "O", "O", "O", "O", "O", "Ga", "Ga", "Ga", "Ga", "O", "O", "O", "O", "O", "O", "Ga", "Ga", "Ga", "Ga", "O", "O", "O", "O", "O", "O", "Ga", "Ga", "Ga", "Ga", "O", "O", "O", "O", "O", "O", "Ga", "Ga", "Ga", "Ga", "O", "O", "O", "O", "O", "O", "Ga", "Ga", "Ga", "Ga", "O", "O", "O", "O", "O", "O", "Nb", "Nb", "Nb", "Nb", "Sn", "Sn", "Nb", "Nb", "Nb", "Nb", "Nb", "Nb", "Sn", "Sn", "Nb", "Nb", "Nb", "Nb"], "cartesian_positions_angstrom": [[1.948, 6.392, -13.882], [4.392, 4.496, -13.88], [1.701, 3.619, -13.035], [4.639, 7.272, -13.033], [1.484, 1.055, -11.742], [4.2, 2.569, -11.739], [3.169, 5.443, -11.268], [5.831, 5.443, -11.21], [1.928, 6.776, -10.392], [4.414, 4.115, -10.386], [0.18, 1.816, -10.275], [2.841, 1.812, -10.013], [1.584, 4.475, -9.585], [4.772, 6.416, -9.569], [1.428, 2.597, -8.902], [4.25, 1.035, -8.892], [1.713, 6.223, -8.55], [4.59, 4.667, -8.542], [0.851, 0.728, -8.008], [4.81, 2.9, -8.007], [3.156, 5.45, -7.65], [5.821, 5.442, -7.224], [2.128, 2.916, -7.104], [3.533, 0.715, -7.101], [1.622, 1.088, -6.267], [4.035, 2.542, -6.265], [1.994, 4.623, -6.193], [4.32, 6.273, -6.194], [3.88, 4.326, -5.499], [2.434, 6.57, -5.498], [5.492, 1.815, -5.283], [2.828, 1.816, -4.777], [1.203, 4.337, -4.513], [5.112, 6.558, -4.514], [1.357, 2.582, -3.738], [4.298, 1.05, -3.738], [4.627, 4.682, -3.738], [1.687, 6.214, -3.738], [0.873, 0.713, -2.982], [4.781, 2.919, -2.982], [3.157, 5.448, -2.76], [5.819, 5.448, -2.225], [3.536, 0.713, -2.003], [2.119, 2.919, -2.003], [4.349, 6.214, -1.246], [1.965, 4.682, -1.246], [1.635, 1.05, -1.246], [4.019, 2.582, -1.246], [3.865, 4.345, -0.489], [2.449, 6.551, -0.489], [5.49, 1.816, -0.267], [2.827, 1.816, 0.267], [1.203, 4.345, 0.489], [5.111, 6.551, 0.489], [1.357, 2.582, 1.246], [4.298, 1.05, 1.246], [4.627, 4.682, 1.246], [1.687, 6.214, 1.246], [0.873, 0.713, 2.003], [4.781, 2.919, 2.003], [3.157, 5.448, 2.225], [0.494, 5.448, 2.76], [3.536, 0.713, 2.982], [2.119, 2.919, 2.982], [4.349, 6.214, 3.738], [1.965, 4.682, 3.738], [1.635, 1.05, 3.738], [4.019, 2.582, 3.738], [3.864, 4.338, 4.514], [2.449, 6.558, 4.514], [5.489, 1.815, 4.778], [2.827, 1.815, 5.283], [1.216, 4.326, 5.498], [5.096, 6.571, 5.498], [1.657, 6.273, 6.193], [4.654, 4.624, 6.194], [1.371, 2.543, 6.265], [4.283, 1.09, 6.267], [0.867, 0.715, 7.102], [4.787, 2.917, 7.103], [3.156, 5.447, 7.222], [5.818, 5.447, 7.65], [2.144, 2.904, 8.007], [3.508, 0.728, 8.006], [1.932, 4.671, 8.547], [4.378, 6.225, 8.547], [1.575, 1.033, 8.894], [4.077, 2.597, 8.896], [2.09, 6.416, 9.576], [4.222, 4.478, 9.577], [0.164, 1.815, 10.007], [2.826, 1.816, 10.276], [1.733, 4.118, 10.392], [4.577, 6.779, 10.39], [3.155, 5.447, 11.212], [0.494, 5.45, 11.275], [1.524, 2.571, 11.739], [4.133, 1.058, 11.74], [1.3, 0.012, 13.039], [4.353, 3.618, 13.038], [1.716, 4.498, 13.885], [4.592, 6.392, 13.887], [2.826, 1.812, 14.748], [0.164, 1.811, 14.915], [1.934, 6.361, 15.799], [4.368, 4.525, 15.8], [1.657, 3.627, 16.758], [4.65, 7.257, 16.759], [1.377, 0.894, 17.716], [4.266, 2.727, 17.719], [3.154, 5.442, 18.607], [0.49, 5.44, 18.773]]}, "structure_relaxed_in_r2scan": {"lattice_angstrom": [[5.325, 0.0, 0.0], [0.659, 7.264, 0.0], [-0.333, -3.631, 33.583]], "species": ["Nb", "Nb", "Sn", "Sn", "Nb", "Nb", "Nb", "Nb", "O", "O", "O", "O", "O", "O", "Ga", "Ga", "Ga", "Ga", "O", "O", "O", "O", "O", "O", "Ga", "Ga", "Ga", "Ga", "O", "O", "O", "O", "O", "O", "Ga", "Ga", "Ga", "Ga", "O", "O", "O", "O", "O", "O", "Ga", "Ga", "Ga", "Ga", "O", "O", "O", "O", "O", "O", "Ga", "Ga", "Ga", "Ga", "O", "O", "O", "O", "O", "O", "Ga", "Ga", "Ga", "Ga", "O", "O", "O", "O", "O", "O", "Ga", "Ga", "Ga", "Ga", "O", "O", "O", "O", "O", "O", "Ga", "Ga", "Ga", "Ga", "O", "O", "O", "O", "O", "O", "Nb", "Nb", "Nb", "Nb", "Sn", "Sn", "Nb", "Nb", "Nb", "Nb", "Nb", "Nb", "Sn", "Sn", "Nb", "Nb", "Nb", "Nb"], "cartesian_positions_angstrom": [[1.921, 6.365, -13.933], [4.396, 4.528, -13.933], [1.66, 3.586, -13.031], [4.658, 7.307, -13.031], [1.456, 1.03, -11.713], [4.202, 2.599, -11.714], [3.158, 5.446, -11.472], [5.821, 5.446, -11.206], [2.028, 6.715, -10.404], [4.288, 4.178, -10.404], [0.167, 1.816, -10.254], [2.828, 1.816, -10.014], [1.309, 4.425, -9.423], [5.006, 6.468, -9.425], [1.412, 2.572, -8.872], [4.245, 1.059, -8.873], [1.645, 6.222, -8.562], [4.669, 4.672, -8.562], [0.882, 0.739, -7.982], [4.767, 2.891, -7.978], [3.156, 5.444, -7.69], [5.822, 5.44, -7.115], [2.117, 2.917, -7.054], [3.547, 0.723, -7.05], [1.631, 1.085, -6.264], [4.027, 2.548, -6.257], [1.994, 4.636, -6.195], [4.326, 6.263, -6.203], [3.864, 4.325, -5.47], [2.463, 6.578, -5.464], [5.492, 1.813, -5.256], [2.825, 1.81, -4.732], [1.206, 4.342, -4.481], [5.104, 6.554, -4.484], [1.357, 2.582, -3.738], [4.298, 1.05, -3.738], [4.627, 4.682, -3.738], [1.687, 6.214, -3.738], [0.873, 0.713, -2.982], [4.781, 2.919, -2.982], [3.157, 5.448, -2.76], [5.819, 5.448, -2.225], [3.536, 0.713, -2.003], [2.119, 2.919, -2.003], [4.349, 6.214, -1.246], [1.965, 4.682, -1.246], [1.635, 1.05, -1.246], [4.019, 2.582, -1.246], [3.865, 4.345, -0.489], [2.449, 6.551, -0.489], [5.49, 1.816, -0.267], [2.827, 1.816, 0.267], [1.203, 4.345, 0.489], [5.111, 6.551, 0.489], [1.357, 2.582, 1.246], [4.298, 1.05, 1.246], [4.627, 4.682, 1.246], [1.687, 6.214, 1.246], [0.873, 0.713, 2.003], [4.781, 2.919, 2.003], [3.157, 5.448, 2.225], [0.494, 5.448, 2.76], [3.536, 0.713, 2.982], [2.119, 2.919, 2.982], [4.349, 6.214, 3.738], [1.965, 4.682, 3.738], [1.635, 1.05, 3.738], [4.019, 2.582, 3.738], [3.87, 4.342, 4.485], [2.444, 6.554, 4.485], [5.49, 1.817, 4.732], [2.828, 1.815, 5.256], [1.196, 4.321, 5.466], [5.117, 6.574, 5.467], [1.659, 6.262, 6.201], [4.655, 4.633, 6.202], [1.364, 2.547, 6.26], [4.292, 1.084, 6.26], [0.879, 0.721, 7.054], [4.777, 2.91, 7.054], [3.157, 5.448, 7.115], [5.819, 5.448, 7.693], [2.105, 2.891, 7.981], [3.549, 0.74, 7.98], [2.006, 4.673, 8.563], [4.306, 6.223, 8.564], [1.582, 1.06, 8.874], [4.072, 2.572, 8.874], [2.343, 6.469, 9.425], [3.972, 4.426, 9.426], [0.165, 1.816, 10.014], [2.827, 1.816, 10.255], [1.624, 4.179, 10.406], [4.689, 6.716, 10.406], [3.156, 5.448, 11.207], [0.493, 5.447, 11.473], [1.537, 2.6, 11.715], [4.116, 1.031, 11.715], [1.333, 0.044, 13.032], [4.319, 3.587, 13.032], [1.731, 4.529, 13.934], [4.581, 6.366, 13.934], [2.826, 1.815, 14.799], [0.164, 1.815, 14.93], [1.964, 6.374, 15.824], [4.348, 4.52, 15.825], [1.66, 3.631, 16.792], [4.652, 7.263, 16.792], [1.356, 0.888, 17.76], [4.296, 2.742, 17.76], [3.156, 5.447, 18.653], [0.493, 5.447, 18.785]]}}], "notes_on_the_results": {"notes": ["in cell 1 the two interfaces together hold much more O than the semiconductor's formula gives, as the search could add and remove atoms; a real contact with less O to draw on could have another barrier", "a negative interface energy may mean that the two crystals gain by reacting, or may come from where a free chemical potential was put in its range. The barrier is that of the arrangements found, and another search could give a different one", "the search could add or remove atoms at the chemical potentials given, as if from a reservoir, and the interface energy includes what that gained; had the two crystals been their only source, with pure elements left over, the same cells would give 0.16 J/m², or less if those elements reacted in turn"]}, "run_times": ["structure search with the learned potential PET-MAD (112 atoms): 566 s on 16 vCPUs (AMD EPYC).", "r²SCAN relaxation in our DFT code (112 atoms): 308 s on 16 vCPUs (Intel Xeon).", "r²SCAN single point in our DFT code (112 atoms): 661 s on 16 vCPUs (Intel Xeon)."]}